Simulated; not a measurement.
{"formula": "AgCrF6", "space_group": "P-1", "property": "refractive index and optical absorption", "method": {"name": "r²SCAN+U+rVV10 by independent particles, moved to HSE06's gap, without excitons, local fields, phonons or spin–orbit coupling", "program": "dft", "known_error": "We have no test on magnets, and in our tests on 54 other crystals with direct gaps over 1.2 eV, it missed the refractive index measured below the gap by 3% on average."}, "notes": ["The onsets share the error of HSE06's gap. In our tests on 44 magnetic insulators of 3d metals, HSE06 missed the measured gap, mostly an edge of absorption, by 0.7 eV on average, and was usually too wide.", "Coordinates of k are in the reciprocal axes of the conventional cell.", "The remaining notes are on the crystal's structure and ground state.", "r²SCAN+U+rVV10 can choose the wrong magnetic order, or give one to a crystal that really has none.", "With a U, an order of the d orbitals can distort a crystal far more than it really does."], "caution": "Some of these results are doubtful; see the notes after them.", "values": {"refractive_index_at_long_wavelengths": 1.96, "electronic_permittivity": 3.85, "refractive_index_at_589_nm": 2.19, "refractive_index_at_589_nm_by_polarisation": {"at 4° from b": 2.06, "at 43° from c": 2.14, "at 58° from a": 2.34}, "birefringence_at_long_wavelengths": 0.204, "birefringence_at_589_nm": 0.275, "abbe_number": null, "onset_of_direct_absorption_at_1_per_μm_eV": 2.57, "onset_above_band_gap_eV": 0.12, "onset_of_direct_absorption_at_10_per_μm_eV": 2.7, "direct_absorption_at_589_nm_per_μm": 0, "efficiency_of_an_ideal_solar_cell_0.5_μm_thick_by_direct_absorption_percent": 10.5}, "structure": {"cell": {"a": 4.845, "b": 4.949, "c": 5.361, "alpha": 113.62, "beta": 91.51, "gamma": 118.91}, "sites": [["Ag", "1a", 0, 0, 0], ["Cr", "1f", 0.5, 0, 0.5], ["F", "2i", 0.1287, 0.5904, 0.2852], ["F", "2i", 0.2751, 0.154, 0.7206], ["F", "2i", 0.4389, 0.1729, 0.2651]], "relaxed_in": "r²SCAN+U+rVV10 (U = 1 eV on Cr)", "starting_structure": "a calculated one from the Alexandria database"}, "ground_state": {"method": "r²SCAN+U+rVV10", "program": "dft", "energy_above_hull_meV_per_atom": 0, "magnetic_order": "ferrimagnetic"}, "notes_on_the_results": {"notes": ["Every transition is moved up by 1.84 eV, which makes the least direct gap 2.57 eV, as in HSE06. The band gap in HSE06 is 2.44 eV, and without phonons nothing is absorbed between the two.", "The transition across r²SCAN+U+rVV10's least direct gap, at a point near k = (0.31, 0.06, 0.37), is weak: its Kane energy 2|p|²/m is 0.03 eV, as a mean over polarisations. No transition at that point up to 3.0 eV higher has a mean Kane energy of 1 eV.", "The polarisations' onsets lie close together: their spread, from where one reaches 1 per μm to where all do, is 0.08 eV.", "Up to 10 eV, the mean ε₂, smoothed by 0.1 eV, has 5 peaks, of which the lowest in energy and the most prominent are 5.8 at 3.1 eV, 1.3 at 4.3 eV, 2.8 at 5.1 eV and 3.0 at 7.1 eV.", "The mean index rises by 0.4662 from 656 to 486 nm, for an Abbe number of 2.5, which doesn't count, since the crystal absorbs at or near those wavelengths.", "Sunlight (AM1.5G) offers 6.9 mA/cm² above the band gap of 2.44 eV, of which a film 500 nm thick on a mirror, with no reflection at its front, absorbs 5.3 by direct transitions. With only the radiative loss of a perfect absorber with that gap, a film's efficiency would be 10.5%. That is as uncertain as the absorption near the edge.", "The shift exceeds the gap that it corrects, so the strength of the absorption near the edge is uncertain. Where that absorption is strong, the index is uncertain too, even at long wavelengths. In a magnet one shift for all transitions is crude, and those within an ion's own shell, which colour many such crystals, are missing.", "The remaining notes are on the crystal's structure and ground state.", "The crystal's relaxation began in space group C2/m with 8 atoms in the primitive cell, and didn't keep that symmetry.", "Against the structure on which the magnetic orders were first compared, the lowest one's relaxation strains the crystal by up to 32.6% and shifts atoms by up to 0.67 Å.", "The crystal has moments on Ag, which has no U, and in our tests on such compounds the gap in r²SCAN+U+rVV10 was typically a third of HSE06's."]}, "run_times": {"this_property": ["HSE06 single point with band energies (8 atoms, 80 k-points, bands at 9 k-points, spin-polarised): 39 s on 16 vCPUs (AMD EPYC).", "r²SCAN+U+rVV10 single point with independent-particle optics (8 atoms, 432 k-points, 66 bands, k·p interpolation between the k-points, spin-polarised): 44 s on 16 vCPUs (AMD EPYC).", "r²SCAN+U+rVV10 single point with independent-particle optics (8 atoms, 432 k-points, 1 k-point for the optics, 16 empty bands, spin-polarised): 46 s on 16 vCPUs (AMD EPYC).", "Together these used 34 vCPU-minutes."]}}